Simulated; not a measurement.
{"formula": "SrAu2Sn3", "space_group": "C2/m", "property": "orbital make-up of the electronic states", "method": {"name": "r²SCAN, with Löwdin's projections of the states", "program": "our DFT code", "known_error": "In our tests on 61 crystals, our DFT code and VASP agreed within 0.05 eV on a centre and 1 point on a share nine times in ten, but another choice of orbitals often changes a share by 10 to 60% of itself, and typically moves a centre by 0.1 eV, or by 0.3 for an early metal's d and 0.7 for a metal's p."}, "notes": ["Our DFT code projects the states on free atoms' orbitals, made orthogonal by Löwdin's method, and our own script averages over energy, so counts and shares are approximate.", "A shell's centre is the mean energy of the middle 80% of its filled states, over all its element's atoms, and its marks are the means around their 10% and 90% points. Its count includes its share of the bonds, so a formally empty shell has one too.", "Energies are from the Fermi level, and states are counted down to −12 eV, or −17 for Sn 5s and Sn 5p. A shell may have gaps between its marks, so its centre is a mean and needn't be a level. Weight in a distant band can pull a mark far out, and the centre too.", "Densities of states are of both spins, and are converged to about 5%, except beside narrow peaks and in dips. Those at the Fermi level are averaged over about 0.1 eV, so beside a steep edge they take in its tail.", "The rest of the states lies in shells that aren't named, such as most elements' outer s, or in no orbital, as between the atoms. Most metals' empty p shells aren't projected on, so their neighbours' counts and shares take in part of that weight.", "The empty d shell of Sr is projected on for the shares, and not for the counts.", "The d shell of Sr is wide enough to take in part of the neighbours' states, so its weight at the Fermi level can be too high.", "These states are calculated without spin–orbit coupling, which would split Au 5d and Sn 5p.", "The remaining notes are on the crystal's structure and ground state.", "r²SCAN puts grey tin, the reference for Sn, about 0.1 eV per atom too far below white tin, the metal (against the real difference in Mehl et al., arXiv:2010.07168). So a metal's formation energy can be about 0.1 eV too high for each Sn atom, as our fit to measured intermetallics also finds, with a wide scatter. That changes its energy above the hull only where elemental Sn is a competing phase."], "structure": {"cell": {"a": 17.175, "b": 4.494, "c": 8.596, "beta": 110.36}, "sites": [["Sr", "4i", 0.1275, 0, 0.1091], ["Au", "4i", 0.1953, 0, 0.6474], ["Au", "4i", 0.5006, 0, 0.1641], ["Sn", "4i", 0.0298, 0, 0.6753], ["Sn", "4i", 0.3325, 0, 0.178], ["Sn", "4i", 0.3385, 0, 0.5611]], "relaxed_in": "r²SCAN", "starting_structure": "a calculated one from the Alexandria database"}, "values": {"filled_shells": {"Au 5d": {"electrons_per_atom": 9.6, "centre_eV": -5.02, "lower_mark_eV": -6.0, "upper_mark_eV": -3.7}, "Sn 5s": {"electrons_per_atom": 1.7, "centre_eV": -7.16, "lower_mark_eV": -9.9, "upper_mark_eV": -2.3}, "Sn 5p": {"electrons_per_atom": 2.8, "centre_eV": -3.04, "lower_mark_eV": -7.0, "upper_mark_eV": -0.6}}, "states_at_the_fermi_level_per_eV_per_atom": 0.33, "mean_states_per_eV_per_atom_in_ranges_from_the_fermi_level": {"−1.5 to 0 eV": 0.43, "−0.3 to 0 eV": 0.33, "0 to 0.3 eV": 0.32, "0 to 1.5 eV": 0.34}, "shares_at_the_fermi_level_percent": {"Sn 5p": 58, "Sr 4d": 16, "Au 5d": 7, "Sn 5s": 7, "the rest": 12}, "states_at_the_fermi_level_per_eV_per_atom_of_its_element": {"Sr 4d": 0.31, "Au 5d": 0.072, "Sn 5s": 0.047, "Sn 5p": 0.38}}, "ground_state": {"method": "r²SCAN", "program": "our DFT code", "energy_above_hull_meV_per_atom": 66, "magnetic_order": "none"}, "notes_on_the_results": {"notes": ["Within 1.5 eV of the Fermi level the density of states, per eV and atom and averaged over about 0.1 eV, is highest (0.56) at −0.95 eV. Within 1.5 eV of the Fermi level it is lowest (0.25) at +0.85 eV."]}, "run_times": {"this_property": ["Our DFT code, r²SCAN single point with density of states, 2 runs (12 atoms, 320 k-points, 1,800-point k-mesh for the density of states): 72 to 88 s each on 16 vCPUs (AMD EPYC).", "Of these, the runs added for the analysis of the shells (methods run: r²SCAN) used 19 vCPU-minutes.", "Of these, the runs added for the analysis of the Fermi level (methods run: r²SCAN) used 23 vCPU-minutes.", "A calculation may also rest on runs that weren't added for it."]}}